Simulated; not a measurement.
{"formula": "Cu3NbSe3S", "space_group": "R3m", "property": "elastic stiffness", "method": {"name": "r²SCAN, from the stresses under strains of about 1% with the atoms relaxed, at 0 K", "program": "dft", "known_error": "In our tests of r²SCAN on semiconductors and insulators without moments, the bulk modulus was typically 6% from the measured one (167 crystals), and the shear modulus 4%, mostly too high (57)."}, "notes": ["The constants are the independent ones, in Voigt's notation, with x along a and y in the plane of a and b.", "The first three moduli are a polycrystal's, as Hill's means of Reuss's and Voigt's bounds, and they give the sound speeds and the Debye temperature. The hydrostatic bulk modulus is a single crystal's, in the limit of zero pressure. The minimum conductivity is Cahill's estimate of what vibrations alone would carry in the same solid fully disordered, at high temperature, and isn't the crystal's.", "An elastically stable crystal can still have unstable vibrations.", "The remaining notes are on the crystal's structure and ground state.", "r²SCAN puts Cu's and Ag's filled d levels too high, so such a compound's gap is typically 0.6 to 1.1 eV too narrow, and can close."], "structure": {"cell": {"a": 7.883, "c": 9.884}, "sites": [["Cu", "9b", 0.1635, 0.8365, 0], ["Nb", "3a", 0, 0, 0.1702], ["Se", "9b", 0.1693, 0.8307, 0.2502], ["S", "3a", 0, 0, 0.9359]], "relaxed_in": "r²SCAN", "starting_structure": "a calculated one from the Open Quantum Materials Database"}, "values": {"bulk_modulus_GPa": 39.8, "shear_modulus_GPa": 25.8, "young_modulus_GPa": 63.6, "poisson_ratio": 0.23, "elastically_stable": true, "elastic_constants_GPa": {"C11": 75.4, "C12": 22.3, "C13": 25.0, "C33": 63.8, "C44": 29.6, "C14": 7.2}, "density_g_per_cm3": 5.17, "hydrostatic_bulk_modulus_GPa": 39.8, "bulk_modulus_bounds_GPa": [39.8, 39.9], "shear_modulus_bounds_GPa": [24.9, 26.6], "universal_anisotropy_index": 0.35, "bulk_over_shear_modulus": 1.55, "young_moduli_along_x_y_z_GPa": [60.7, 60.7, 51.0], "linear_compressibilities_along_x_y_z_per_TPa": [7.79, 7.79, 9.57], "longitudinal_sound_speed_km_per_s": 3.79, "transverse_sound_speed_km_per_s": 2.23, "mean_sound_speed_km_per_s": 2.47, "debye_temperature_K": 262, "minimum_lattice_thermal_conductivity_W_per_m_K": 0.58}, "ground_state": {"method": "r²SCAN", "program": "dft", "energy_above_hull_meV_per_atom": 0, "magnetic_order": "none"}, "run_times": {"this_property": ["r²SCAN relaxation in a fixed cell for the elastic constants, 4 runs (8 atoms, 108 k-points, 5 steps): 11 to 17 s each on 16 vCPUs (AMD EPYC), summing to 61 s.", "r²SCAN relaxation in a fixed cell for the elastic constants (8 atoms, 108 k-points, 2 steps): 19 s on 4 vCPUs (AMD EPYC).", "Together these used 18 vCPU-minutes."]}}